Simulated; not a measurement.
{"formula": "Rb2PaI2Br4", "space_group": "I4/mmm", "property": "orbital make-up of the electronic states", "method": {"name": "r²SCAN+rVV10, with Löwdin's projections of the states", "program": "our DFT code", "known_error": "In our tests on 61 crystals, our DFT code and VASP agreed within 0.05 eV on a centre and 1 point on a share nine times in ten, but another choice of orbitals often changes a share by 10 to 60% of itself, and typically moves a centre by 0.1 eV, or by 0.3 for an early metal's d and 0.7 for a metal's p."}, "notes": ["Our DFT code projects the states on free atoms' orbitals, made orthogonal by Löwdin's method, and our own script averages over energy, so counts and shares are approximate.", "A shell's centre is the mean energy of the middle 80% of its filled states, over all its element's atoms, and its marks are the means around their 10% and 90% points. Its count includes its share of the bonds, so a formally empty shell has one too.", "Energies are from the valence-band top, and states are counted down to −12 eV, or −17 for Rb 4p, Pa 6d, I 5p and Br 4p. A shell may have gaps between its marks, so its centre is a mean and needn't be a level. Weight in a distant band can pull a mark far out, and the centre too.", "In reality the 5f states of Pa are much changed by spin–orbit coupling and by correlation, which are left out, so their figures are only a rough guide.", "The shares of the highest filled and the lowest empty state are means over any states that are degenerate with them. Those within 0.3 eV can differ, since a flatter band nearby can outweigh that state.", "The rest of the states lies in shells that aren't named, such as most elements' outer s, or in no orbital, as between the atoms. Most metals' empty p shells aren't projected on, so their neighbours' counts and shares take in part of that weight.", "The d shell of Pa is wide enough to take in part of the neighbours' states, so its weight in the filled states can be too high.", "These states are calculated without spin–orbit coupling, which would split Br 4p, I 5p and Rb 4p.", "The remaining notes are on the crystal's structure and ground state.", "Few compounds of Pa have been made, so a missing competing phase is likelier than usual.", "A partly filled 5f shell has several states in r²SCAN, and a calculation can end in one that is up to 0.1 eV per atom above the lowest, with another gap and another ranking of the magnetic orders.", "r²SCAN puts the filled 5f levels of protactinium too high and the empty ones too low, so the real gap may be much wider than r²SCAN's, as it was by 1.5 to 2 eV in our tests of three dioxides.", "With spin–orbit coupling a gap in r²SCAN+rVV10 is usually too narrow, so it needn't be nearer the real one than the gap without.", "r²SCAN+rVV10 can choose the wrong magnetic order, or give one to a crystal that really has none."], "caution": "The crystal's structure or ground state is in some doubt; see the notes after the results.", "structure": {"cell": {"a": 7.773, "c": 11.677}, "sites": [["Rb", "4d", 0, 0.5, 0.25], ["Pa", "2a", 0, 0, 0], ["I", "4e", 0, 0, 0.2605], ["Br", "8h", 0.2525, 0.2525, 0]], "relaxed_in": "r²SCAN+rVV10", "starting_structure": "a calculated one from the Alexandria database"}, "values": {"filled_shells": {"Rb 4p": {"electrons_per_atom": 6.0, "centre_eV": -11.82, "lower_mark_eV": -11.9, "upper_mark_eV": -11.8}, "Pa 6d": {"electrons_per_atom": 2.4, "centre_eV": null, "lower_mark_eV": null, "upper_mark_eV": -3.2}, "Pa 5f": {"electrons_per_atom": 1.9, "centre_eV": -1.22, "lower_mark_eV": -3.3, "upper_mark_eV": 0.0}, "I 5p": {"electrons_per_atom": 5.3, "centre_eV": -2.9, "lower_mark_eV": -4.1, "upper_mark_eV": -2.2}, "Br 4p": {"electrons_per_atom": 5.4, "centre_eV": -3.49, "lower_mark_eV": -4.5, "upper_mark_eV": -2.5}}, "shares_within_0.3_eV_of_the_valence_band_top_percent": {"Pa 5f": 100}, "shares_within_0.3_eV_of_the_conduction_band_bottom_percent": {"Pa 5f": 86, "Br 4p": 7, "I 5p": 4, "the rest": 3}, "shares_of_the_highest_filled_state_percent": {"Pa 5f": 100}, "shares_of_the_lowest_empty_state_percent": {"Pa 5f": 86, "I 5p": 7, "Br 4p": 4, "the rest": 3}}, "ground_state": {"method": "r²SCAN+rVV10", "program": "our DFT code", "energy_above_hull_meV_per_atom": 15, "magnetic_order": "antiferromagnetic", "kind_of_order_is_decided_in_this_method": false}, "notes_on_the_results": {"notes": ["Part of Pa 6d lies far down, among the s bands, which pull its lower mark down to −15.1 eV, and can pull its centre too, which comes out at −5.38 eV, so neither is given as a value.", "The highest energy at which Rb 4p holds most of the states is −11.71 eV, and the next band begins 6.55 eV above that.", "The remaining notes are on the crystal's structure and ground state.", "The ground state's moments on protactinium are the spins alone, without the orbital moments that spin–orbit coupling brings. The real moments on protactinium, and their order, may be quite different, or they may vanish.", "The magnetic order is undecided, since the lowest states are too close to rank with confidence. The spins lie 7.8 Å or more apart and hardly couple, so they would be paramagnetic at all but the lowest temperatures.", "The gap depends on the order: in r²SCAN+rVV10 and on the same k-points, another state, with a net moment of 1.0 μB per formula unit, has a gap that is 0.08 eV narrower."]}, "run_times": {"this_property": ["Our DFT code, r²SCAN+rVV10 single point with density of states (18 atoms, 48 k-points, 245-point k-mesh for the density of states, spin-polarised): 57 s on 16 vCPUs (Intel Xeon)."]}}